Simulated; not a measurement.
{"formula": "RbLaS2", "space_group": "R-3m", "property": "Seebeck coefficient against doping and temperature", "of": {"carriers": "electrons"}, "method": {"name": "Boltzmann equation at a constant relaxation time, on HSE06's bands with spin–orbit coupling, as our own script fitted them to its levels and r²SCAN's", "program": "The DFT code and BoltzTraP2 26.3.1", "known_error": "In our only tests with gaps over 1 eV in r²SCAN, on three oxides and TiCoSb, whose gaps reach 2.2 eV, it fell short of all 14 measured coefficients, typically by a third."}, "notes": ["BoltzTraP2 interpolated the bands from 208 k-points that symmetry leaves distinct, and misses further points near the edges by about 2 meV.", "Each mass is that of one parabolic band with as many electrons and the same conductivity or Seebeck coefficient.", "The values without an axis are for grains of all orientations side by side.", "While one sign of carrier conducts, the coefficient depends on how the relaxation time changes with energy, and not on its length. The second set of values has scattering in proportion to the density of states, which in doped crystals missed measurements by more, nearly always falling short, and sometimes had the wrong sign.", "The highest power factor is sought among the dopings of 10¹⁷ to 10²¹ per cm³ that give the coefficient the carriers' own sign, and leave the Fermi level within 0.5 eV of the gap.", "Doping only moves the Fermi level in the static crystal's bands, which is crude at 10²¹ per cm³. Phonon drag and polarons are left out, and whether the crystal can be so doped or so heated isn't calculated.", "The remaining notes are on the crystal's structure and ground state.", "The gap in r²SCAN+rVV10 is typically 20 to 30% too narrow, by our tests."], "structure": {"cell": {"a": 4.296, "c": 22.793}, "sites": [["Rb", "3a", 0, 0, 0], ["La", "3b", 0, 0, 0.5], ["S", "6c", 0, 0, 0.2337]], "relaxed_in": "r²SCAN+rVV10", "starting_structure": "a measured one from the Crystallography Open Database"}, "values": {"net_doping_per_cm3": [1e+18, 1e+19, 1e+20, 1e+21], "seebeck_coefficient_microvolt_per_K": {"300 K": [-542, -345, -161, -45], "600 K": [-632, -434, -242, -86], "900 K": [-686, -488, -292, -120]}, "seebeck_coefficient_with_scattering_by_density_of_states_microvolt_per_K": {"300 K": [-490, -296, -122, -25], "600 K": [-582, -384, -194, -50], "900 K": [-633, -435, -241, -74]}, "seebeck_coefficient_by_axis_microvolt_per_K": {"a": {"300 K": [-542, -346, -162, -46], "600 K": [-634, -436, -243, -89], "900 K": [-689, -491, -296, -125]}, "c": {"300 K": [-540, -343, -159, -43], "600 K": [-629, -431, -238, -78], "900 K": [-678, -480, -284, -104]}}, "conductivity_over_relaxation_time_1e18_per_ohm_m_s": {"300 K": [0.046, 0.46, 4.5, 41], "600 K": [0.044, 0.44, 4.3, 40], "900 K": [0.042, 0.42, 4.2, 38]}, "conductivity_over_relaxation_time_by_axis_1e18_per_ohm_m_s": {"a": {"300 K": [0.048, 0.47, 4.7, 43], "600 K": [0.046, 0.46, 4.6, 43], "900 K": [0.044, 0.44, 4.4, 42]}, "c": {"300 K": [0.042, 0.42, 4.1, 36], "600 K": [0.04, 0.4, 3.9, 34], "900 K": [0.037, 0.37, 3.6, 32]}}, "fermi_level_above_the_conduction_band_bottom_eV": {"300 K": [-0.1, -0.04, 0.04, 0.23], "600 K": [-0.25, -0.13, 0.0, 0.22], "900 K": [-0.43, -0.25, -0.06, 0.21]}, "conductivity_mass_in_electron_masses": {"300 K": [0.62, 0.62, 0.62, 0.69], "600 K": [0.64, 0.64, 0.65, 0.7], "900 K": [0.67, 0.67, 0.68, 0.73]}, "seebeck_mass_in_electron_masses": {"300 K": [1.5, 1.5, 1.5, 1.5], "600 K": [1.5, 1.5, 1.5, 1.5], "900 K": [1.5, 1.5, 1.5, 1.5]}, "highest_power_factor_over_relaxation_time_1e10_W_per_m_K2_s": {"300 K": 12, "600 K": 33, "900 K": 56}, "doping_at_that_power_factor_per_cm3": {"300 K": 1e+20, "600 K": 4e+20, "900 K": 7e+20}, "seebeck_coefficient_at_that_power_factor_microvolt_per_K": {"300 K": -137, "600 K": -134, "900 K": -145}, "gap_of_these_bands_eV": 3.42}, "ground_state": {"method": "r²SCAN+rVV10", "program": "dft", "energy_above_hull_meV_per_atom": 0, "magnetic_order": "none"}, "notes_on_the_results": {"notes": ["The bands are r²SCAN's, corrected by a fit to HSE06's own levels at 56 k-points. Near the edges the fit misses a point that is left out of it by about 3 meV, on average.", "The bands have a gap of 3.42 eV, against a gap of 2.93 eV in r²SCAN with spin–orbit coupling. HSE06 places f bands only roughly, so these results would be unreliable if the narrow f bands of La lay near a band edge, which this calculation doesn't tell.", "Within 0.3 eV of their bottom, the conduction bands have minima at the zone-boundary point k = (0, 0.5, 1) (3 valleys). Here k is in the reciprocal axes of the conventional cell. Valleys with a barrier of under 15 meV between them count as one."]}, "run_times": {"this_property": ["r²SCAN single point, 2 runs (4 atoms): 6 s (81 k-points) and 9 s (392 k-points) on 4 vCPUs (Intel Xeon).", "r²SCAN single point with band energies, 2 runs (4 atoms, 81 k-points): 7 s (bands at 8 k-points) and 9 s (bands at 68 k-points) on 4 vCPUs (Intel Xeon).", "r²SCAN+SOC single point with band energies, 5 runs (4 atoms, 81 k-points): from 12 s (bands at 8 k-points) to 22 s (bands at 48 k-points) on 4 vCPUs (Intel Xeon), summing to 82 s.", "r²SCAN+SOC single point with band energies (4 atoms, 81 k-points, bands at 146 k-points): 18 s on 16 vCPUs (Intel Xeon).", "Gaussian-process model of a hybrid's correction to the bands, 3 runs: 1 to 2 s each on 4 vCPUs (AMD EPYC), summing to 4 s.", "HSE06+SOC single point with band energies, 2 runs (4 atoms, 49 k-points, light settings): 59 s (bands at 28 k-points) and 71 s (bands at 20 k-points) on 16 vCPUs (Intel Xeon).", "BoltzTraP2, band interpolation and Boltzmann transport (4 atoms, 6 bands, 208 irreducible k-points): 7 s on 4 vCPUs (AMD EPYC).", "BoltzTraP2, band interpolation and search for valleys (4 atoms, 6 bands, 208 irreducible k-points): 4 s on 4 vCPUs (AMD EPYC).", "Together these used 48 vCPU-minutes."]}}